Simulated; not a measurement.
{"molecule": "B(AsH3)", "what": "The cross section and rate for the ionisation of (arsine)boron by electrons, with its polarisability, in the gas", "formula": "H3AsB", "ligands": {"AsH3": "arsine"}, "about": "Each species is calculated as one molecule in vacuum, in its lowest form found. Molecules are chosen to fill series, and some have never been made.", "series": ["The ions of M(AsH3), in the gas", "The ions of BL (L neutral), in the gas", "The ions of BHₙ(AsH3), in the gas", "The ions of BMeₙ(AsH3), in the gas", "The ions of BClₙ(AsH3), in the gas"], "method": {"structure": "The lowest form found of the neutral, a doublet, from starts that the learned potential OrbMol-v2 proposed. It was relaxed in ωB97X-D3(BJ), in PySCF.", "cross_section": "The binary-encounter-Bethe (BEB) model of Kim and Rudd (Phys. Rev. A 50, 3954), a formula with no fitted constant, on the binding and kinetic energies of Hartree–Fock orbitals from PySCF 2.15.1. Those are in def2-TZVP. The level with the largest share (99%) of the orbital that ωB97X-D3(BJ)'s ion lacks is moved to ωB97M-V's vertical ionisation energy, as is any that lies above that, and the others keep Hartree–Fock's energies, which are often too deep. The rates depend strongly on those levels, so they're rougher than the peak. It's the total over all the ions that a collision gives, but leaves out excitation followed by autoionisation. Orbitals of like energies are listed together. Atoms beyond Ne have that basis uncontracted, and SBKJC core potentials, after Huo and Kim (Chem. Phys. Lett. 319, 576). Ionisation from those cores is left out.", "on_G₀W₀'s_levels": "The same sum, on ωB97X-D3(BJ)'s orbitals in that basis, with their binding energies from PySCF's G₀W₀ (density-fitted, by analytic continuation), and with no level moved. Each estimates a band of the photoelectron spectrum, without spin–orbit coupling, though beyond about 20 eV a real band often breaks up into satellites. Levels that DFT puts deeper than 40 eV only keep DFT's energies, and are marked so. A level's make-up is Löwdin's, in the free atoms' orbitals. Each spin has levels of its own, which only roughly stand for the ion's multiplets.", "dipole_and_polarisability": "ωB97M-V without its VV10 term, in PySCF, with all electrons in x2c-TZVPPall and diffuse functions. The polarisability is the electronic part alone, from the dipole in small static fields."}, "checks_against_measurements": ["On 13 measured peak cross sections of main-group molecules (etchants, CO2 and halides of Si, Ga, Ge and Sn), BEB on Hartree–Fock's levels is off by a mean of 1.54 Å² (20.6%), and it misses the limits that were set beforehand (20% in values, 50% in their differences, and 85% of those with the right sign). Its mean signed error is -9.8%, and its largest is 3.71 Å². Its differences between related molecules are 38% off, and 10 of the 11 that are clearly not zero have the right sign. On those 13, BEB on G₀W₀'s levels is off by 22.7%, and misses the limits too. On 7 more (alcohols, oxides of nitrogen and C2H2), which are too few to judge, the two are off by 12.5% and 20.6%, or 16.1% and 19.5% with a rough value for SiMe4.", "The rates, and the cross sections away from the peak, aren't checked.", "On 240 measured photoelectron bands up to 20 eV, of 50 small closed-shell molecules with no metal (matched in order), G₀W₀ is off by a mean of 0.24 eV (1.6%) and at most 1.0 eV, which passes the limit of 3% that was set beforehand. On 58 measured first bands of closed shells, many with heavy atoms, G₀W₀ is off by a mean of 0.15 eV (1.3%) and at most 0.5 eV, which passes the limit of 3% that was set beforehand. Radicals' aren't checked.", "On 16 measured polarisabilities (of hydrides, halides, three metallocenes and OsO4), ωB97M-V is off by a mean of 0.31 Å³ (3.6%), which passes the limit of 6% that was set beforehand, as do its trends. It had no case like this one, so this counts as unchecked."], "vertical_ionisation_energy_eV": {"ωB97M-V": 6.75, "PBE0-D3(BJ)": 7.04, "r²SCAN-D4": 7.15, "B2GP-PLYP-D3(BJ)": 6.88, "CCSD(T)": 6.79}, "Hartree–Fock_orbitals_[binding_eV,kinetic_eV,electrons]": [[7.6, 17.9, 1, "moved to the ionisation energy"], [8.9, 21.4, 1], [9.5, 20.5, 1], [14.0, 17.7, 1], [14.5, 15.4, 2], [14.9, 15.2, 2], [16.2, 19.5, 1], [24.2, 9.9, 2], [208.1, 297.3, 2]], "BEB_cross_section_Å²": {"8 eV": 0.303, "10 eV": 0.926, "12 eV": 1.7, "15 eV": 2.7, "20 eV": 4.63, "30 eV": 6.84, "50 eV": 8.07, "70 eV": 7.94, "100 eV": 7.26, "200 eV": 5.27, "500 eV": 2.89, "1000 eV": 1.7}, "its_peak": {"eV": 55, "Å²": 8.1}, "BEB_rate_coefficient_for_Maxwellian_electrons_m³_per_s": {"kT = 2 eV": {"value": 1e-15, "with_the_methods'_highest_and_lowest_ionisation_energies": [8.3e-16, 1e-15]}, "kT = 3 eV": {"value": 4.9e-15, "with_the_methods'_highest_and_lowest_ionisation_energies": [4.2e-15, 4.9e-15]}, "kT = 5 eV": {"value": 2.1e-14, "with_the_methods'_highest_and_lowest_ionisation_energies": [1.9e-14, 2.1e-14]}, "kT = 10 eV": {"value": 7.7e-14, "with_the_methods'_highest_and_lowest_ionisation_energies": [7.4e-14, 7.7e-14]}}, "on_G₀W₀'s_levels": {"G₀W₀_levels_[binding_eV,kinetic_eV,electrons,make-up]": [[7.0, 18.2, 1, "86% B 2p"], [8.8, 22.5, 1, "49% B 2s, 21% B 2p"], [9.4, 22.1, 1, "41% B 2s, 21% As 4p"], [13.5, 17.4, 1, "44% As 4p, 29% H 1s"], [14.0, 15.4, 3, "48% H 1s, 45% As 4p"], [14.3, 16.8, 1, "46% As 4p, 29% H 1s"], [14.7, 19.4, 1, "41% As 4p, 39% B 2s"], [21.7, 10.0, 2, "60% As 4s, 31% H 1s"], [187.9, 296.6, 2, "100% B 1s", "DFT's"]], "BEB_cross_section_Å²": {"8 eV": 0.217, "10 eV": 0.829, "12 eV": 1.59, "15 eV": 2.7, "20 eV": 4.75, "30 eV": 7.13, "50 eV": 8.4, "70 eV": 8.25, "100 eV": 7.54, "200 eV": 5.47, "500 eV": 3.0, "1000 eV": 1.76}, "its_peak": {"eV": 55, "Å²": 8.42}, "BEB_rate_coefficient_for_Maxwellian_electrons_m³_per_s": {"kT = 2 eV": 9.1e-16, "kT = 3 eV": 4.6e-15, "kT = 5 eV": 2e-14, "kT = 10 eV": 7.9e-14}, "agreement": "Its first level, at 7.01 eV, is 4% above ωB97M-V's vertical ionisation energy. Its peak is 4% above that on Hartree–Fock's levels, and its rate at kT = 3 eV is 6% below theirs."}, "in_ωB97M-V": {"dipole_moment_D": 3.15, "mean_polarisability_Å³": 10.1}, "atoms_in_ωB97X-D3(BJ)_Å": "B 0.000 0.000 0.000; As -0.498 0.656 -2.126; H -1.036 1.991 -2.601; H 0.179 0.262 -3.423; H -1.759 -0.145 -2.306", "run_times": ["ωB97X-D3(BJ) relaxations of a neutral species, with its vibrations, and its single points in four functionals and with spin–orbit coupling, and its ions at that structure, its Hartree–Fock orbitals and its dipole in small fields, in PySCF (5 atoms): 187 s on 4 vCPUs (AMD EPYC).", "ωB97X-D3(BJ) single points of a neutral and its cation, with the neutral's Hartree–Fock orbitals and G0W0 levels, in PySCF (5 atoms): 26 s on 4 vCPUs (AMD EPYC)."]}